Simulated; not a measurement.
{"formula": "Ta3InC2", "space_group": "P6_3/mmc", "property": "orbital make-up of the electronic states", "method": {"name": "r²SCAN, with Löwdin's projections of the states", "program": "our DFT code", "known_error": "In our tests on 61 crystals, our DFT code and VASP agreed within 0.05 eV on a centre and 1 point on a share nine times in ten, but another choice of orbitals often changes a share by 10 to 60% of itself, and typically moves a centre by 0.1 eV, or by 0.3 for an early metal's d and 0.7 for a metal's p."}, "notes": ["Our DFT code projects the states on free atoms' orbitals, made orthogonal by Löwdin's method, and our own script averages over energy, so counts and shares are approximate.", "A shell's centre is the mean energy of the middle 80% of its filled states, over all its element's atoms, and its marks are the means around their 10% and 90% points. Its count includes its share of the bonds, so a formally empty shell has one too.", "Energies are from the Fermi level, and states are counted down to −17 eV. A shell may have gaps between its marks, so its centre is a mean and needn't be a level. Weight in a distant band can pull a mark far out, and the centre too.", "Densities of states are of both spins, and are converged to about 5%, except beside narrow peaks and in dips. Those at the Fermi level are averaged over about 0.1 eV, so beside a steep edge they take in its tail.", "The rest of the states lies in shells that aren't named, such as most elements' outer s, or in no orbital, as between the atoms. Most metals' empty p shells aren't projected on, so their neighbours' counts and shares take in part of that weight.", "These states are calculated without spin–orbit coupling, which would split In 5p and Ta 5d."], "structure": {"cell": {"a": 3.119, "c": 19.892}, "sites": [["Ta", "2a", 0, 0, 0], ["Ta", "4f", "1/3", "2/3", 0.1281], ["In", "2b", 0, 0, 0.25], ["C", "4f", "1/3", "2/3", 0.5657]], "relaxed_in": "r²SCAN", "starting_structure": "a calculated one from the Open Quantum Materials Database"}, "values": {"filled_shells": {"Ta 5d": {"electrons_per_atom": 3.9, "centre_eV": -3.91, "lower_mark_eV": null, "upper_mark_eV": -0.8}, "In 5s": {"electrons_per_atom": 1.0, "centre_eV": -6.46, "lower_mark_eV": -9.5, "upper_mark_eV": -2.9}, "In 5p": {"electrons_per_atom": 2.2, "centre_eV": -3.94, "lower_mark_eV": -8.3, "upper_mark_eV": -1.7}, "C 2p": {"electrons_per_atom": 3.3, "centre_eV": -5.13, "lower_mark_eV": -7.1, "upper_mark_eV": -2.8}}, "states_at_the_fermi_level_per_eV_per_atom": 0.11, "mean_states_per_eV_per_atom_in_ranges_from_the_fermi_level": {"−1.5 to 0 eV": 0.33, "−0.3 to 0 eV": 0.19, "0 to 0.3 eV": 0.18, "0 to 1.5 eV": 0.41}, "shares_at_the_fermi_level_percent": {"Ta 5d": 82, "C 2p": 10, "In 5p": 4, "In 5s": 1, "the rest": 3}, "states_at_the_fermi_level_per_eV_per_atom_of_its_element": {"Ta 5d": 0.17, "In 5s": 0.004, "In 5p": 0.028, "C 2p": 0.033}}, "ground_state": {"method": "r²SCAN", "program": "our DFT code", "energy_above_hull_meV_per_atom": 25, "magnetic_order": "none"}, "notes_on_the_results": {"notes": ["Part of Ta 5d lies far down, among the s bands, which pull its lower mark down to −9.5 eV, so that isn't given as a value.", "Within 1.5 eV of the Fermi level the density of states, per eV and atom and averaged over about 0.1 eV, is highest (0.63) at +1.35 eV. Within 1.5 eV of the Fermi level it is lowest (0.082) at −0.05 eV."]}, "run_times": {"this_property": ["Our DFT code, r²SCAN single point with density of states (12 atoms, 507 k-points, 2,304-point k-mesh for the density of states): 16 s on 16 vCPUs (AMD EPYC)."]}}